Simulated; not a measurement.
{"fragment": "CH3", "formula": "CH3", "covered_by": "Si*, 16 in the cell, or 13.7 a nm²", "face": "CoSi(100)", "about": "Part of a network of reactions for the thermal atomic layer deposition of CoSi on itself. The slab was cut from the crystal at rev-vdW-DF2's lattice (a = 4.419 Å), and is 7.5 Å thick, with its lowest 50% of atoms held and Co and Si outermost. In rev-vdW-DF2 it had the lowest surface energy, by only 1 to 3%, of 29 endings of 6 low-index faces that aren't polar, each in its smallest cell, at chemical potentials midway between those of the film's equilibria with its two neighbouring solids. In rev-vdW-DF2's tests of this slab with Cl, CO and an adatom, a finer k-mesh than the energies' moved an energy of adsorption by up to 0.008 eV (0.5%), a wider cell (where the site was the same) by 0.005 eV (0.3%), and more held layers by 0.01 eV (0.7%), where the percentages are of those energies' mean size. The clean slab has no moment in rev-vdW-DF2, but r²SCAN+rVV10 has a magnetic state that is 20 meV an atom lower, which isn't used.", "method": "Plane-wave PAW DFT in our DFT code. rev-vdW-DF2 made the structures and vibrations, from starts that learned potentials proposed, and r²SCAN+rVV10, optB88-vdW and RPBE are single points on those structures. optB88-vdW is close kin to rev-vdW-DF2, so their agreement shows little. RPBE has no dispersion, so it binds large fragments too weakly, to the slab and to each other. A star marks what is adsorbed. Energies are electronic, with no zero-point energy unless they say so. PET-MAD ran with D3 dispersion. The slab is Co48Si48, with its lowest 48 atoms held, in a cell of 1.17 nm² by 25 Å, with a dipole correction. Its k-mesh is 2×2 shifted for structures and 3×3 for energies, which are extrapolated from a Gaussian smearing of 0.2 eV. Each energy had a search for lower electronic states. rev-vdW-DF2's also tested for a magnet, and the other methods have spin only where it found one. In a bond or a structure the slab's atoms are marked (s) and the layer's (l), and z is from the slab's highest atom under the layer alone. Atoms count as bonded within 1.22 times the sum of their covalent radii plus 0.1 Å, and hollows of different stacking aren't told apart. Wavenumbers are with the slab held still, so by the reduced mass the stretch of a bond to one of its atoms is too low, by up to about half where that atom is much the lighter. The layer is held still too, so the stretch of a heavy atom's bond to one of its light atoms can be several times too low. The layer serves as the surface. Its atoms stay near their places in the lowest arrangement found in which all touch the slab, and none of the slab's moves by over about 1.8 Å. Each energy is taken against that layer alone. Whatever the equation names is added to the whole layer. Whether such a layer would form, or last at a process's temperature, isn't tested here.", "the_layer_alone_in_rev-vdW-DF2": {"copies_by_their_bonds": {"Si to 1 Co and 1 Si": 6, "Si to 2 Co and 1 Si": 3, "Si to 1 Co": 2, "Si to 2 Co and 2 Si": 2, "Si to 1 Si": 2, "Si to 2 Co and 3 Si": 1}, "contacts_of_bonding_length_between_copies": {"Si–Si": 22}}, "known_errors": ["Against 9 binding energies of H, O and small molecules on Ru, Rh and Ir, derived from measurements, the mean absolute error was 0.33 eV (29% of the mean size) in rev-vdW-DF2, 0.49 (43%) in r²SCAN+rVV10, 0.33 (29%) in optB88-vdW and 0.29 (25%) in RPBE. In rev-vdW-DF2, all of them were too strong. RPBE's error is mostly that of NH₃ and two alkanes, which it binds too weakly or not at all. In rev-vdW-DF2, 7 differences between them of over 0.2 eV (0.61 on average) were 25% off, and 100% had the right sign. So rev-vdW-DF2 missed our pass mark (0.2 eV and 25%, with differences under 50% off and 85% right in sign). Trends between faces are barely tested. No measured case had a halogen, a precursor or a large ligand, or was on Mo or a compound.", "That check is of clean faces. Among spectators only two values were checked, water's binding among O on Ru and CO's barrier to burning among O on Rh (with 0.44 of a layer, against the measured 0.5), and the mean absolute error was 0.18 eV (20% of the mean size) in rev-vdW-DF2, 0.33 (37%) in r²SCAN+rVV10, 0.18 (21%) in optB88-vdW and 0.27 (30%) in RPBE. These are too few for a pass.", "A lower arrangement may exist. A fragment that is no step's reactant has seldom had such a start.", "Of 161 random states and tops on covered faces, a search twice as long from another seed found one lower by over 0.1 eV for 29 (18%), by 1.12 eV at most, and only a higher one for 25. It found one for 1 of the 2 that had none.", "In 14 random cases with no spin in the narrower cells, VASP's r²SCAN+rVV10 gave the saddles' heights over their two ends within 0.008 eV of this program's on average (1.0% of their mean size), and 0.04 eV at worst."], "search": "The learned potential PET-MAD relaxed 32 starts, and then 16 changes to the lowest. Another learned potential relaxed the lowest again, with more starts. DFT relaxed 3 of the proposed structures.", "reaction": "CH3(g) → CH3*", "its_energy_eV": {"covered": {"rev-vdW-DF2": -2.87, "r²SCAN+rVV10": -2.77, "optB88-vdW": -2.87, "RPBE": -2.58, "range": "0.29 eV, 10% of their mean size (0.10 eV without RPBE)", "signs": "agree"}, "clean": {"rev-vdW-DF2": -2.3, "r²SCAN+rVV10": -2.27, "optB88-vdW": -2.23, "RPBE": -1.78}}, "rise_from_the_clean_face_eV": {"rev-vdW-DF2": -0.58, "r²SCAN+rVV10": -0.5, "optB88-vdW": -0.64, "RPBE": -0.8, "range": "0.30 eV, 48% of their mean size (0.14 eV without RPBE)", "signs": "agree"}, "in_rev-vdW-DF2": {"bonded": "C to 1 Si", "bonded_on_the_clean_face": "C to 1 Co and 1 Si; H to 1 Co", "bonds_to_the_slab_Å": {"C1–Si(l)": [1.89]}, "own_bonds_Å": {"C1–H2": 1.1, "C1–H3": 1.1, "C1–H4": 1.1}, "bader_charge_e": -0.62, "bader_charges_e": {"C1": -0.7, "H2": 0.02, "H3": 0.03, "H4": 0.02}, "work_function_eV": {"the_layer_alone": 4.54, "with_it": 4.35}, "structure_Å": "C1 0.00 0.00 4.68; H2 -0.13 -1.06 4.95; H3 -0.88 0.56 5.04; H4 0.90 0.39 5.18; Si(l) 0.16 0.19 2.80"}, "run_times": ["a search for a fragment's layers with the learned potential PET-MAD (120 atoms): 4,148 s on 16 vCPUs (AMD EPYC).", "anneals by molecular dynamics, and relaxations with a learned potential, and not DFT (112 atoms): 157 s on one shared H100.", "relaxations with a learned potential, and not DFT, 2 runs (112 to 116 atoms): 2 to 11 s each on one shared H100.", "rev-vdW-DF2 relaxation of a slab in our DFT code, 8 runs (112 to 116 atoms): 84 to 241 s each on 16 vCPUs (AMD EPYC, Intel Xeon).", "rev-vdW-DF2 single point on a slab in our DFT code, with a search for lower electronic states, 4 runs (112 to 116 atoms): 29 to 812 s each on 16 vCPUs (AMD EPYC, Intel Xeon).", "a search for a fragment's poses with the learned potential PET-MAD (116 atoms): 259 s on 16 vCPUs (Intel Xeon).", "r²SCAN+rVV10 single point on a slab in our DFT code, with a search for lower electronic states, 2 runs (112 to 116 atoms): 283 to 573 s each on 16 vCPUs (AMD EPYC, Intel Xeon).", "optB88-vdW single point on a slab in our DFT code, with a search for lower electronic states, 2 runs (112 to 116 atoms): 61 to 139 s each on 16 vCPUs (AMD EPYC, Intel Xeon).", "RPBE single point on a slab in our DFT code, with a search for lower electronic states, 2 runs (112 to 116 atoms): 55 to 104 s each on 16 vCPUs (Intel Xeon).", "rev-vdW-DF2 force constants of an adsorbate by finite differences in our DFT code (116 atoms): 450 s on 16 vCPUs (AMD EPYC)."]}